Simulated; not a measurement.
{"formula": "RbK2CaI5", "space_group": "Immm", "property": "spin–orbit splittings at the band edges", "method": {"name": "r²SCAN with spin–orbit coupling", "program": "dft", "known_error": "In our tests on 11 semiconductors with no atom heavier than tellurium, r²SCAN's split-off energies were typically 5% under the measured ones (in Carrier and Wei, arXiv:cond-mat/0403409), while its gaps are usually too narrow, and its spin splittings have had only one test against measurement (Sakano et al., arXiv:1205.3005)."}, "notes": ["The bands, and so the gap, were made self-consistent with spin–orbit coupling, with no atom moved.", "The crystal has an inversion, which with time reversal keeps every level twofold, so no band's spins are split.", "The remaining notes are on the crystal's structure and ground state.", "The gap of a halide in r²SCAN+rVV10 is typically 25 to 35% too narrow, by our tests.", "With spin–orbit coupling a gap in r²SCAN+rVV10 is usually too narrow, so it needn't be nearer the real one than the gap without."], "structure": {"cell": {"a": 5.865, "b": 8.461, "c": 16.862}, "sites": [["Rb", "2a", 0, 0, 0], ["K", "4j", 0.5, 0, 0.296], ["Ca", "2c", 0.5, 0.5, 0], ["I", "2d", 0.5, 0, 0.5], ["I", "8l", 0, 0.2528, 0.3666]], "relaxed_in": "r²SCAN+rVV10", "starting_structure": "a calculated one from the Alexandria database"}, "values": {"r²SCAN_gap_without_the_coupling_eV": 3.91, "r²SCAN_gap_with_the_coupling_eV": 3.79, "valence_top_at": "Γ", "conduction_bottom_at": "Γ", "valence_spin_splitting_meV": 0, "valence_spin_splitting_coefficient_α_eV_Å": 0, "conduction_spin_splitting_meV": 0, "conduction_spin_splitting_coefficient_α_eV_Å": 0}, "ground_state": {"method": "r²SCAN+rVV10", "program": "dft", "energy_above_hull_meV_per_atom": 76, "magnetic_order": "none"}, "notes_on_the_results": {"notes": ["Without the coupling, neither edge is a threefold level that lies clear of the other bands, so no split-off energy is given."]}, "run_times": {"this_property": ["r²SCAN single point, 2 runs (9 atoms): 6 s (24 k-points) and 51 s (120 k-points) on 4 vCPUs (Intel Xeon).", "r²SCAN single point with band energies, 2 runs (9 atoms, 24 k-points): 10 s (bands at 16 k-points) and 74 s (bands at 58 k-points) on 4 vCPUs (Intel Xeon).", "r²SCAN+SOC single point with band energies (9 atoms, 24 k-points, with a search for the band edges over many further k-points): 9 s on 16 vCPUs (AMD EPYC).", "Together these used 12 vCPU-minutes."]}}